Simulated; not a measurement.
{"material": "AuSn with Zn on 2 of 10 Sn sites", "family": "alloyed compounds of solder joints and wire bonds", "design": {"compound": "AuSn", "pad_additive": "none", "pad_percent": 30, "solder_additive": "Zn", "solder_percent": 20}, "formula": "Au5Sn4Zn", "started_from": "a measured structure of the plain compound (Zeitschrift für Physikalische Chemie, Abteilung B: Chemie der Elementarprozesse, Aufbau der Materie 14, 91, 1931; Crystallography Open Database 1510301)", "space_group_of_that_start": "P6_3/mmc", "method": "r²SCAN, at 0 K, with the cell and atoms relaxed and without spin–orbit coupling", "check_against_measurements": {"summary": "For plain compounds the change of volume passed its check against diffraction, where differences between two missed by 1.6 percentage points (root mean square, 106 crystals), or 2.1 for those of Fe and Co (19). So did an additive's effect on it in alloys without Fe or Co, missing by 0.8 in 10 series. The heat was compared with calorimetry on 52 crystals, and on 11 additions, whose effects it missed by 3.7 kJ for each mole of atoms, against a bar of 2.5, and the energy above rivals is unchecked.", "properties": {"change of volume": {"bar": "missed, with an error in an additive's effect of 1.01 percentage points in alloys with Fe or Co, the only ones that missed, against a bar of 1 and 1.7 for predicting no change", "least_change_taken_as_resolved": "2.2 percentage points"}, "heat of reaction": {"bar": "missed, with an error in a change of 11 kJ for each mole of atoms, against a bar of 8 and 27 for predicting no change", "least_change_taken_as_resolved": "11.1 kJ/mol of atoms"}}}, "warnings": "The compound is in the lowest of the ordered structures that were tried, which isn't always the one that is known, and it may form only when hot or under pressure. Most measured compounds of Cu, Ni, Fe and Co give out more heat than is calculated, so a positive heat needn't mean that one doesn't form. The rivals are the elements and a list of binary compounds, calculated in the same way, with no solid solutions or ternary compounds. Phonons aren't tested.", "volume_change_on_forming_from_the_solid_elements_percent": 3.07, "heat_of_formation_kJ_per_mole_of_atoms": -17.42, "energy_above_its_rivals_kJ_per_mole_of_atoms": 1.72, "rivals_lowest_mixture_by_shares_of_the_atoms": {"AuSn": 0.8, "AuZn": 0.2}, "largest_move_of_an_atom_on_relaxing_angstrom": 0.27, "largest_strain_of_the_cells_shape_percent": 2.5, "passes_the_test_of_stability": true, "test_of_stability": "On relaxing, no atom moves by over 0.6 Å and the cell's shape strains by at most 12%. The crystal also lies at most 5 kJ for each mole of atoms above its rivals, or, if the compound without additives already lies above its own rivals, at most 5 kJ more than that.", "volume_cubic_angstrom_per_atom": 21.89, "density_g_per_cm3": 11.569, "structure_before_relaxing": {"cell_angstrom": [[6.9787, 0.0, 0.0], [-0.0, 7.4503, 0.0], [-0.3506, -3.7251, 8.468]], "symbols": ["Au", "Au", "Sn", "Sn", "Au", "Au", "Sn", "Sn", "Au", "Au", "Sn", "Sn", "Au", "Au", "Sn", "Sn", "Au", "Au", "Zn", "Zn"], "fractional_positions": [[0.6, 0.3, 0.6], [0.3, 0.4, 0.8], [0.25, 0.08333, 0.5], [0.95, 0.51667, 0.7], [0.4, 0.7, 0.4], [0.1, 0.8, 0.6], [0.05, 0.48333, 0.3], [0.75, 0.91667, 0.5], [0.8, 0.9, 0.8], [0.5, 0.0, 0.0], [0.45, 0.68333, 0.7], [0.15, 0.11667, 0.9], [0.2, 0.1, 0.2], [0.9, 0.2, 0.4], [0.85, 0.88333, 0.1], [0.55, 0.31667, 0.3], [0.0, 0.5, 0.0], [0.7, 0.6, 0.2], [0.65, 0.28333, 0.9], [0.35, 0.71667, 0.1]]}, "structure_after_relaxing": {"cell_angstrom": [[7.0163, -0.0062, -0.1421], [-0.0071, 7.3796, 0.0191], [-0.5212, -3.6677, 8.4565]], "symbols": ["Au", "Au", "Sn", "Sn", "Au", "Au", "Sn", "Sn", "Au", "Au", "Sn", "Sn", "Au", "Au", "Sn", "Sn", "Au", "Au", "Zn", "Zn"], "fractional_positions": [[0.6063, 0.30134, 0.61234], [0.32408, 0.41747, 0.8268], [0.25363, 0.08852, 0.51121], [0.95612, 0.5228, 0.70635], [0.3937, 0.69866, 0.38766], [0.09874, 0.79459, 0.59824], [0.04388, 0.4772, 0.29365], [0.74637, 0.91148, 0.48879], [0.79595, 0.92603, 0.79963], [0.5, -0.0, 0.0], [0.4544, 0.68439, 0.70043], [0.15326, 0.12062, 0.90316], [0.20405, 0.07397, 0.20037], [0.90126, 0.20541, 0.40176], [0.84674, 0.87938, 0.09684], [0.5456, 0.31561, 0.29957], [-0.0, 0.5, 0.0], [0.67592, 0.58253, 0.1732], [0.65168, 0.27984, 0.89894], [0.34832, 0.72016, 0.10106]]}, "additives_sites": "One ordered arrangement, the lowest that the learned potential PET-MAD found on relaxing candidates. It also gave the starting volume.", "unused_percentage": "Where the design's additive is \"none\", nothing is added, and the percentage beside it has no effect.", "run_times": ["search of arrangements with the learned potential PET-MAD (20 atoms): 44 s on 16 vCPUs (AMD EPYC).", "r²SCAN relaxation of the cell, 2 runs (20 atoms): 387 to 1,135 s each on 16 vCPUs (Intel Xeon).", "r²SCAN bands in the DFT code (20 atoms): 127 s on 16 vCPUs (AMD EPYC)."]}